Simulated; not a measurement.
{"formula": "HfNb2Fe9", "space_group": "R-3m", "property": "electric field gradients and quadrupole couplings", "method": {"name": "r²SCAN", "program": "dft", "known_error": "In our tests on 74 crystals, none a known magnet or with a U, 83 quadrupole couplings lay typically 10% from the measured ones, but small ones can be far off, and in four salts with nearly degenerate d orbitals Fe's Mössbauer splittings were mostly 1.6 to 3 times too large."}, "notes": ["The gradients are for atoms at rest. Vzz is the tensor's principal value of largest size. A coupling is the size of eQVzz/h, for the isotope's tabulated quadrupole moment Q (Stone, IAEA, INDC(NDS)-0833, 2021). A site's number counts its element's sites in the structure's order.", "Spin–orbit coupling is left out, which can move the gradients at and beside Hf. In our tests it moved some heavy elements' by next to nothing, and Bi's in Bi₂Se₃ by over half.", "At Hf, Fe1, Fe2 and Fe3, a coarser mesh of k-points may change the gradient by up to a quarter, or by 0.04 × 10²¹ V/m² where it is small.", "The gradients are those of the magnetic state, whose order, uneven filling of the orbitals or slight distortion can give a site a gradient or an asymmetry that the structure's symmetry forbids. Where it makes a site's atoms differ, the largest is given. An NQR line leaves out the hyperfine field of that order, which would split it.", "The remaining notes are on the crystal's structure and ground state.", "r²SCAN puts the magnetic metals Cr, Fe and Co too low in energy beside many of their compounds, so one that has been made can seem unstable, most of all where that element is among its competing phases.", "r²SCAN can give a metal moments that are too large, or that the real one lacks, and can choose the wrong order."], "structure": {"cell": {"a": 4.878, "c": 23.625}, "sites": [["Hf", "3a", 0, 0, 0], ["Nb", "6c", 0, 0, 0.1426], ["Fe", "3b", 0, 0, 0.5], ["Fe", "6c", 0, 0, 0.333], ["Fe", "18h", 0.1657, 0.8343, 0.2486]], "relaxed_in": "r²SCAN", "starting_structure": "a calculated one from the Alexandria database"}, "values": {"sites": {"Hf": {"Vzz_1e21_V_per_m2": 17.2, "asymmetry": 0.0, "isotope": "177Hf", "quadrupole_coupling_size_MHz": 1398, "highest_NQR_line_MHz": 300}, "Nb": {"Vzz_1e21_V_per_m2": 2.12, "asymmetry": 0.0, "Vzz_axis": "along c", "isotope": "93Nb", "quadrupole_coupling_size_MHz": 16.4, "highest_NQR_line_MHz": 2.73}, "Fe1": {"Vzz_1e21_V_per_m2": -5.9, "asymmetry": 0.0}, "Fe2": {"Vzz_1e21_V_per_m2": -5.63, "asymmetry": 0.0}, "Fe3": {"Vzz_1e21_V_per_m2": -5.18, "asymmetry": 0.73}}}, "ground_state": {"method": "r²SCAN", "program": "dft", "energy_above_hull_meV_per_atom": 41, "magnetic_order": "ferrimagnetic"}, "notes_on_the_results": {"notes": ["By Löwdin's projections, Nb's d orbitals hold 4.38 electrons, and dxy + dx²−y² − (dxz + dyz)/2 − dz² is +0.01, with z along the axis of Vzz. These counts move charge from anions to cations, so they compare only between sites with like neighbours, and to about 0.03 electron. A positive imbalance makes Vzz more positive, but uneven p orbitals, which aren't counted, often outweigh it."]}, "run_times": {"this_property": ["r²SCAN single point with electric field gradients, 2 runs (12 atoms, spin-polarised): 35 s (500 k-points) and 68 s (1,323 k-points) on 16 vCPUs (AMD EPYC).", "r²SCAN single point (12 atoms, 784 k-points, spin-polarised): 58 s on 16 vCPUs (AMD EPYC).", "Together these used 43 vCPU-minutes."]}}